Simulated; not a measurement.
{"material": "amorphous Si₉₂P₈ oxide", "family": "silicate glasses and oxynitrides", "design": {"base": "Si", "second": "P", "second_percent": 8, "third": null, "third_percent": 0, "fourth": null, "fourth_percent": 0, "nitrogen": 0}, "nominal_atomic_percent": {"O": 67.11, "P": 2.63, "Si": 30.26}, "method": "One cell of this glass, which learned potentials quenched from the melt and DFT then relaxed. One cell's values scatter about the glass's. Springs kept the hot anions from pairing. So fast a quench leaves more disorder than a real glass has, and the composition may really crystallise or unmix. VASP then calculated the cells in r²SCAN+rVV10 at one k-point, without spin. A cell counts as relaxed if no force is over 0.15 eV/Å. A learned potential proposes how the ions follow a strain or a field, and directions in which it slides are pinned. That can leave one cell's modulus a fifth too high. The moduli are Voigt's averages, an upper bound. Neighbours are counted within 1.32 times the cation's usual distance to its three nearest anions, and their means are over the cations. The mean bond length averages each kind of bond's median. The formation energy is from the elements' crystals and molecules, whose runs had their own cutoff and k-meshes, with no correction. The electrons' responses are plain r²SCAN's. The spectrum is of independent electrons on a finer mesh, with the empty bands raised by HSE06's shift. Tauc's line is fitted where α is 30,000 to 200,000 per cm, and no gap is given where it ends well below the cells' lowest transitions. The index is at 633 nm, from ε∞ in a finite field, with that spectrum's dispersion.", "check_against_measurements": {"summary": "Against measurements on dense films and bulk glasses of oxides and oxynitrides, this method's mean error, and its root-mean-square error in a change, were: density 1% low and 5% (45 cases); Young's modulus 18% low and 21% (29 cases); index 1% high and 3% (34 cases); dielectric constant κ 3% low and 37% (76 cases); Tauc gap 13% low and 23% (31 cases, and 1 with no value). Over amorphous materials of all sorts, they were 1% high and 2% for 50 bond lengths, and 1% high and 13% for 53 coordination numbers. No formation energy or thermal conductivity was compared.", "properties": {"density": {"bar": "met", "least_change_taken_as_resolved": "12%"}, "Young's modulus": {"bar": "missed, with an error in a change of 21% (23% among films), against a bar of 11% and 64% for predicting no change", "least_change_taken_as_resolved": "26%"}, "refractive index": {"bar": "missed, with an error in a change of 4.1% among films, against a bar of 3.5% and 19% for predicting no change", "least_change_taken_as_resolved": "7%"}, "dielectric constant κ": {"bar": "missed, with an error in a change of 37% (45% among films), against a bar of 15% and 90% for predicting no change", "least_change_taken_as_resolved": "57%"}, "Tauc gap": {"bar": "missed, with an error in a change of 23%, against a bar of 9% and 39% for predicting no change", "least_change_taken_as_resolved": "26%"}, "mean bond length": {"bar": "missed, with an error in a change of 2.7% among films, against a bar of 2% and 22% for predicting no change", "least_change_taken_as_resolved": "4%"}, "mean coordination number": {"bar": "missed, with an error in a change of 13% (15% among films), against a bar of 10% and 69% for predicting no change", "least_change_taken_as_resolved": "17%"}}}, "atoms_in_the_cell": {"O": 68, "P": 4, "Si": 29}, "density_g_per_cm3": 2.215, "youngs_modulus_gpa": 59.799, "mean_coordination": 3.97, "mean_bond_length_angstrom": 1.611, "formation_energy_ev_per_atom": -2.861, "static_dielectric_constant": 3.734, "refractive_index": 1.462, "tauc_gap_ev": 6.373, "bulk_modulus_gpa": 38.127, "shear_modulus_gpa": 24.14, "electronic_dielectric_constant": 2.115, "hse06_gap_between_levels_at_gamma_ev": 6.083, "failures": [], "structure_from_the_learned_potential": {"cubic_cell_side_angstrom": 11.522, "positions_angstrom": {"O": [[0.508, 8.661, 4.089], [4.478, 2.301, 0.96], [10.658, 2.711, 1.27], [9.033, 5.52, 10.661], [5.756, 0.521, 2.414], [4.347, 5.948, 8.917], [6.601, 9.075, 11.23], [1.964, 4.71, 9.716], [6.199, 8.585, 7.695], [3.13, 0.311, 1.909], [8.454, 7.899, 9.784], [5.474, 3.924, 7.69], [6.813, 2.249, 6.149], [8.349, 0.387, 1.658], [5.017, 11.478, 11.492], [6.81, 5.194, 0.408], [4.659, 9.111, 1.482], [8.346, 7.391, 0.811], [1.039, 10.352, 2.293], [4.439, 2.885, 5.438], [4.096, 9.086, 10.38], [4.564, 4.387, 10.911], [5.007, 6.977, 11.494], [1.735, 9.492, 11.296], [1.447, 2.609, 8.208], [7.001, 5.755, 8.982], [10.882, 1.109, 7.664], [7.214, 2.706, 2.313], [2.587, 4.474, 6.344], [11.252, 3.421, 4.383], [9.405, 6.211, 8.035], [0.945, 1.258, 3.205], [0.156, 5.25, 7.085], [9.734, 5.438, 5.493], [10.133, 0.806, 11.183], [4.965, 7.329, 3.308], [1.547, 9.298, 6.374], [6.346, 11.203, 6.32], [4.117, 5.216, 4.393], [5.853, 6.286, 6.704], [8.696, 2.059, 8.58], [10.888, 7.698, 6.366], [2.437, 7.232, 10.347], [3.179, 9.452, 3.746], [2.933, 2.4, 10.367], [7.546, 0.415, 10.706], [0.882, 0.913, 0.626], [2.166, 6.597, 7.889], [8.787, 4.949, 1.9], [8.65, 3.571, 4.163], [1.14, 1.691, 5.763], [2.225, 9.202, 8.826], [5.764, 11.126, 8.968], [9.775, 3.005, 6.496], [7.625, 0.7, 4.145], [4.68, 1.357, 7.456], [2.297, 3.311, 3.992], [7.137, 7.953, 5.29], [4.566, 5.204, 1.832], [9.025, 9.919, 11.522], [8.85, 0.672, 6.42], [2.388, 7.858, 2.217], [1.599, 6.763, 5.422], [1.694, 0.022, 7.739], [5.558, 2.05, 10.092], [0.275, 2.635, 10.512], [3.937, 10.349, 7.146], [6.623, 5.116, 3.423]], "P": [[9.48, 1.747, 7.394], [6.433, 7.726, 6.539], [2.545, 8.819, 10.299], [11.192, 1.842, 0.229]], "Si": [[5.191, 11.326, 7.473], [8.147, 8.59, 11.229], [3.35, 3.966, 5.006], [8.77, 0.008, 0.139], [0.738, 8.14, 5.591], [5.236, 5.45, 0.393], [7.257, 1.104, 2.623], [1.64, 3.109, 9.724], [1.522, 0.336, 2.011], [10.388, 6.194, 6.765], [2.373, 10.11, 7.488], [6.0, 0.489, 10.292], [8.312, 5.767, 0.59], [4.572, 0.724, 1.343], [7.373, 0.789, 5.721], [8.489, 6.329, 9.35], [3.894, 8.383, 2.709], [5.125, 5.709, 3.26], [0.99, 2.409, 4.314], [0.935, 1.37, 7.32], [9.887, 3.866, 5.114], [4.393, 2.785, 10.945], [2.764, 6.053, 9.272], [5.66, 5.447, 8.15], [7.804, 4.102, 2.905], [1.676, 9.099, 3.062], [5.359, 2.629, 6.731], [1.642, 5.723, 6.656], [5.115, 8.585, 0.027]]}}, "structure_relaxed_by_dft": {"cubic_cell_side_angstrom": 11.496, "positions_angstrom": {"O": [[0.492, 8.632, 4.064], [4.473, 2.305, 0.957], [10.654, 2.707, 1.277], [9.02, 5.491, 10.645], [5.749, 0.517, 2.411], [4.333, 5.956, 8.895], [6.594, 9.076, 11.204], [1.957, 4.708, 9.69], [6.182, 8.552, 7.685], [3.127, 0.304, 1.902], [8.432, 7.874, 9.765], [5.428, 3.905, 7.686], [6.8, 2.234, 6.163], [8.346, 0.385, 1.658], [5.007, 11.456, 11.459], [6.797, 5.188, 0.432], [4.653, 9.113, 1.483], [8.33, 7.379, 0.818], [1.023, 10.325, 2.271], [4.437, 2.873, 5.411], [4.072, 9.081, 10.361], [4.565, 4.389, 10.878], [5.005, 6.978, 11.46], [1.713, 9.479, 11.275], [1.454, 2.607, 8.181], [6.976, 5.731, 8.981], [10.864, 1.106, 7.651], [7.193, 2.7, 2.296], [2.579, 4.452, 6.333], [11.217, 3.411, 4.365], [9.359, 6.191, 8.009], [0.943, 1.249, 3.191], [0.149, 5.231, 7.085], [9.708, 5.418, 5.477], [10.121, 0.817, 11.157], [4.961, 7.333, 3.318], [1.545, 9.259, 6.348], [6.328, 11.16, 6.292], [4.106, 5.22, 4.395], [5.857, 6.262, 6.691], [8.691, 2.058, 8.581], [10.855, 7.675, 6.353], [2.421, 7.23, 10.327], [3.154, 9.444, 3.74], [2.931, 2.396, 10.338], [7.538, 0.419, 10.68], [0.892, 0.922, 0.61], [2.158, 6.597, 7.86], [8.781, 4.935, 1.912], [8.605, 3.543, 4.17], [1.139, 1.692, 5.74], [2.201, 9.188, 8.814], [5.763, 11.094, 8.941], [9.757, 2.984, 6.486], [7.623, 0.707, 4.14], [4.65, 1.333, 7.43], [2.29, 3.313, 3.968], [7.131, 7.931, 5.28], [4.541, 5.217, 1.83], [9.027, 9.9, 11.489], [8.832, 0.661, 6.43], [2.392, 7.838, 2.201], [1.58, 6.729, 5.394], [1.7, 0.018, 7.706], [5.554, 2.052, 10.058], [0.275, 2.639, 10.487], [3.931, 10.289, 7.126], [6.604, 5.107, 3.418]], "P": [[9.463, 1.739, 7.393], [6.429, 7.702, 6.527], [2.527, 8.81, 10.28], [11.175, 1.847, 0.225]], "Si": [[5.175, 11.278, 7.449], [8.137, 8.576, 11.206], [3.344, 3.957, 4.99], [8.762, 0.012, 0.135], [0.724, 8.111, 5.566], [5.224, 5.453, 0.394], [7.251, 1.1, 2.617], [1.639, 3.108, 9.697], [1.518, 0.331, 1.995], [10.354, 6.172, 6.752], [2.364, 10.072, 7.465], [5.995, 0.491, 10.26], [8.306, 5.752, 0.602], [4.566, 0.725, 1.339], [7.361, 0.778, 5.716], [8.465, 6.303, 9.338], [3.89, 8.38, 2.709], [5.111, 5.712, 3.26], [0.985, 2.408, 4.291], [0.939, 1.366, 7.296], [9.854, 3.844, 5.104], [4.39, 2.787, 10.914], [2.752, 6.054, 9.248], [5.642, 5.429, 8.137], [7.783, 4.09, 2.904], [1.66, 9.072, 3.04], [5.334, 2.612, 6.722], [1.633, 5.702, 6.641], [5.106, 8.587, 0.025]]}}, "run_times": ["melt and quench on the learned potential PET-MAD-S 1.6 (with VASP's single points, to correct its pressure), 6 runs (100 to 101 atoms): 3,804 to 4,743 s each on 4 vCPUs (AMD EPYC, Intel Xeon).", "r²SCAN+rVV10 relaxation in VASP, 6 runs (100 to 101 atoms): 264 to 509 s each on 16 vCPUs (AMD EPYC, Intel Xeon).", "r²SCAN response to a field in VASP, 4 runs (100 to 101 atoms): 1,006 to 1,829 s each on 16 vCPUs (AMD EPYC, Intel Xeon).", "r²SCAN response to a field in VASP (again, by damped steps, as the Born charges had missed their sum rule), 3 runs (100 to 101 atoms): 1,670 to 2,924 s each on 16 vCPUs (AMD EPYC).", "r²SCAN+rVV10 force constants in VASP, 4 runs (100 to 101 atoms): 435 to 717 s each on 16 vCPUs (AMD EPYC, Intel Xeon).", "r²SCAN+rVV10 elastic constants in VASP, 6 runs (100 to 101 atoms): 817 to 1,440 s each on 16 vCPUs (AMD EPYC).", "HSE06 levels in VASP, 4 runs (100 to 101 atoms): 117 to 159 s each on 16 vCPUs (AMD EPYC).", "r²SCAN optical spectrum in VASP, 4 runs (100 to 101 atoms): 419 to 1,061 s each on 16 vCPUs (AMD EPYC, Intel Xeon)."]}